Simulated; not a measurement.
{"formula": "GdIrGe2", "space_group": "Immm", "property": "electric field gradients and quadrupole couplings", "method": {"name": "r²SCAN", "program": "dft", "known_error": "These runs use the DFT code's usual PAW data, as the ground state did."}, "notes": ["The gradients are for atoms at rest. Vzz is the tensor's principal value of largest size. A coupling is the size of eQVzz/h, for the isotope's tabulated quadrupole moment Q (Stone, IAEA, INDC(NDS)-0833, 2021). A site's number counts its element's sites in the structure's order.", "Spin–orbit coupling is left out, which can move the gradients at and beside Gd and Ir. In our tests it moved some heavy elements' by next to nothing, and Bi's in Bi₂Se₃ by over half.", "The gradient at Gd1 and Gd2 is less sure than the known error says: in our tests on three metals, Gd's was 0.4 to 1.6 times the measured one.", "The gradients are those of the magnetic state, whose order, uneven filling of the orbitals or slight distortion can give a site a gradient or an asymmetry that the structure's symmetry forbids. Where it makes a site's atoms differ, the largest is given. An NQR line leaves out the hyperfine field of that order, which would split it.", "The remaining notes are on the crystal's structure and ground state.", "r²SCAN can choose the wrong magnetic order in a metal."], "caution": "Some of these results are doubtful; see the notes after them.", "values": {"sites": {"Gd1": {"Vzz_1e21_V_per_m2": 13.6, "asymmetry": 0.63, "isotope": "155Gd", "quadrupole_coupling_size_MHz": 417, "highest_NQR_line_MHz": 222}, "Gd2": {"Vzz_1e21_V_per_m2": -6.43, "asymmetry": 0.46, "isotope": "155Gd", "quadrupole_coupling_size_MHz": 197, "highest_NQR_line_MHz": 102}, "Ir": {"Vzz_1e21_V_per_m2": -16.1, "asymmetry": 0.84, "Vzz_axis": "towards a neighbouring Ge", "isotope": "191Ir", "quadrupole_coupling_size_MHz": 317, "highest_NQR_line_MHz": 176}, "Ge1": {"Vzz_1e21_V_per_m2": -15.2, "asymmetry": 0.37, "isotope": "73Ge", "quadrupole_coupling_size_MHz": 72.0, "highest_NQR_line_MHz": 11.9}, "Ge2": {"Vzz_1e21_V_per_m2": -6.38, "asymmetry": 0.32, "isotope": "73Ge", "quadrupole_coupling_size_MHz": 30.2, "highest_NQR_line_MHz": 4.99}, "Ge3": {"Vzz_1e21_V_per_m2": 11.7, "asymmetry": 0.29, "isotope": "73Ge", "quadrupole_coupling_size_MHz": 55.6, "highest_NQR_line_MHz": 9.2}}}, "structure": {"cell": {"a": 4.301, "b": 8.872, "c": 16.082}, "sites": [["Gd", "4g", 0, 0.2395, 0], ["Gd", "4i", 0, 0, 0.2062], ["Ir", "8l", 0, 0.2481, 0.3542], ["Ge", "4i", 0, 0, 0.4223], ["Ge", "4j", 0.5, 0, 0.077], ["Ge", "8l", 0, 0.3459, 0.2001]], "relaxed_in": "r²SCAN", "starting_structure": "a calculated one from the Open Quantum Materials Database"}, "ground_state": {"method": "r²SCAN", "program": "dft", "energy_above_hull_meV_per_atom": 0, "magnetic_order": "antiferromagnetic", "kind_of_order_is_decided_in_this_method": false}, "notes_on_the_results": {"notes": ["By Löwdin's projections in the DFT code, Ir's d orbitals hold 8.08 electrons, and dxy + dx²−y² − (dxz + dyz)/2 − dz² is −0.02, with z along the axis of Vzz. These counts move charge from anions to cations, so they compare only between sites with like neighbours, and to about 0.03 electron. A positive imbalance makes Vzz more positive, but uneven p orbitals, which aren't counted, often outweigh it.", "The gradient at Ir is less sure than the known error says.", "At Gd1, Gd2, Ge1, Ge2 and Ge3, a coarser mesh of k-points may change the gradient by up to a quarter, or by 0.04 × 10²¹ V/m² where it is small.", "Where the asymmetry is near 1, Vzz's sign and axis say little.", "The remaining notes are on the crystal's structure and ground state.", "The magnetic order is undecided, since the lowest states are too close to rank with confidence."]}, "run_times": {"this_property": ["r²SCAN single point with electric field gradients (16 atoms, 640 k-points, spin-polarised): 12 min on 16 vCPUs (Intel Xeon).", "r²SCAN single point with electric field gradients on a coarser k-mesh as a check (16 atoms, 288 k-points, spin-polarised): 4.3 min on 16 vCPUs (Intel Xeon).", "r²SCAN single point (16 atoms, 288 k-points, spin-polarised): 2.9 min on 16 vCPUs (AMD EPYC).", "Together these used 5.0 vCPU-hours."]}}